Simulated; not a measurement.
{"formula": "SbSI", "space_group": "Pnma", "property": "an insulator's quasiparticle gap, as photoemission measures it", "method": {"name": "a repeat of G₀W₀, starting from the crystal as relaxed in r²SCAN+rVV10", "program": "VASP 6.6.1", "settings": {"start": "r²SCAN"}, "as_run": ["G₀W₀ was repeated only on a coarser k-mesh and with the smaller bases, with no estimate of the repeat's own error. The corrections for finer meshes and for the largest basis are our DFT code's in both results, and are unchecked."], "by_quantity": ["band gap, least direct gap: G₀W₀ from r²SCAN"], "the_first_calculation_in_general": "One step of many-body perturbation theory corrects a starting functional's band edges for screened exchange and correlation. Excitons, phonons and spin–orbit coupling, which usually lower absorption edges, are left out. Started from r²SCAN it averaged 0.1 eV above 24 simple solids' measured gaps, and started from HSE06 0.3, scattering by 0.2. From r²SCAN, shallow filled d levels left gaps too narrow, by 1.4 eV in CuCl and 0.5 in ZnO, probably partly because our basis is incomplete. Our DFT code calculates the quasiparticle levels. Our own scripts extrapolate them in plane waves and k-points, interpolate the corrections onto the crystal's denser bands, and for heavy atoms may estimate spin–orbit coupling from its effect in r²SCAN."}, "caution": "Some of these results are doubtful; see the notes after them.", "values": {"band_gap_by_G₀W₀_from_r²SCAN_in_eV": 2.5, "least_direct_gap_by_G₀W₀_from_r²SCAN_in_eV": 2.6, "excess_of_the_least_direct_gap_over_the_band_gap_by_G₀W₀_from_r²SCAN_in_eV": 0.1}, "structure": {"cell": {"a": 8.633, "b": 4.087, "c": 10.227}, "sites": [["Sb", "4c", 0.1176, 0.25, 0.1238], ["S", "4c", 0.346, 0.25, 0.4548], ["I", "4c", 0.0088, 0.25, 0.6731]], "relaxed_in": "r²SCAN+rVV10", "starting_structure": "a measured one from the Crystallography Open Database"}, "notes_on_the_results": {"notes": ["VASP repeated G₀W₀ from r²SCAN on the ground state's structure, with its own PAW files, on 2 k-points. A band edge lies off that mesh, so the two codes are taken to differ there as they do on it. VASP also repeated the runs that extrapolate the basis, up to a cutoff of 165 eV in the screening, on a coarse mesh. The corrections for finer meshes and higher cutoffs are our DFT code's.", "Band gap by G₀W₀: 2.50 eV with VASP's runs in place of those of our DFT code, against 2.48 from our DFT code alone. The least direct gap is 2.60 eV, against 2.57.", "G₀W₀ was repeated only on a coarser k-mesh and with the smaller bases, with no estimate of the repeat's own error. The corrections for finer meshes and for the largest basis are our DFT code's in both results, and are unchecked."]}, "run_times": {"this_calculation": ["VASP, G₀W₀@r²SCAN quasiparticle energies with their ground state, 2 runs (12 atoms, 2 k-points): 6.8 min (928 bands, 100 eV screening cutoff) and 8.3 min (992 bands, 105 eV screening cutoff) on 16 vCPUs.", "VASP, G₀W₀@r²SCAN quasiparticle energies with their ground state (12 atoms, 2 k-points, 1,860 bands, 165 eV screening cutoff): 17 min on 60 vCPUs (AMD EPYC).", "Together these used 21 vCPU-hours."]}}